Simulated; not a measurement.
{"formula": "Ba3FeF9", "space_group": "Pnma", "property": "electric field gradients and quadrupole couplings", "method": {"name": "r²SCAN+U (U = 2.5 eV on Fe)", "program": "dft", "known_error": "In our tests on 74 crystals, none a known magnet or with a U, 83 quadrupole couplings lay typically 10% from the measured ones, but small ones can be far off, and in four salts with nearly degenerate d orbitals Fe's Mössbauer splittings were mostly 1.6 to 3 times too large."}, "notes": ["The gradients are for atoms at rest. Vzz is the tensor's principal value of largest size. A coupling is the size of eQVzz/h, for the isotope's tabulated quadrupole moment Q (Stone, IAEA, INDC(NDS)-0833, 2021). A site's number counts its element's sites in the structure's order.", "The gradients are those of the magnetic state, whose order, uneven filling of the orbitals or slight distortion can give a site a gradient or an asymmetry that the structure's symmetry forbids. Where it makes a site's atoms differ, the largest is given. An NQR line leaves out the hyperfine field of that order, which would split it.", "The remaining notes are on the crystal's structure and ground state.", "In our tests on five chlorides and bromides, the gap in r²SCAN with a U was up to 1.5 eV too narrow. We have tested no fluoride, whose gap may be several eV too narrow.", "r²SCAN+U can choose the wrong magnetic order, or give one to a crystal that really has none."], "caution": "Some of these results are doubtful; see the notes after them.", "structure": {"cell": {"a": 10.196, "b": 5.63, "c": 14.982}, "sites": [["Ba", "4c", 0.0534, 0.25, 0.1001], ["Ba", "4c", 0.1713, 0.25, 0.5398], ["Ba", "4c", 0.2646, 0.25, 0.8224], ["Fe", "4c", 0.479, 0.25, 0.1707], ["F", "4c", 0.1508, 0.25, 0.2736], ["F", "4c", 0.3211, 0.25, 0.0985], ["F", "4c", 0.3485, 0.25, 0.6546], ["F", "8d", 0.0483, 0.004, 0.4098], ["F", "8d", 0.0771, 0.5097, 0.7513], ["F", "8d", 0.1469, 0.0023, 0.9579]], "relaxed_in": "r²SCAN+U (U = 2.5 eV on Fe)", "starting_structure": "a guess, made by putting other elements into another crystal's structure, and relaxing or resizing it with learned potentials"}, "values": {"sites": {"Ba1": {"Vzz_1e21_V_per_m2": 6.56, "asymmetry": 0.71, "Vzz_axis": "along b", "isotope": "137Ba", "quadrupole_coupling_size_MHz": 37.4, "highest_NQR_line_MHz": 20.2}, "Ba2": {"Vzz_1e21_V_per_m2": -12.3, "asymmetry": 0.09, "Vzz_axis": "at 28° to its shortest bond (to F)", "isotope": "137Ba", "quadrupole_coupling_size_MHz": 70.3, "highest_NQR_line_MHz": 35.2}, "Ba3": {"Vzz_1e21_V_per_m2": -5.77, "asymmetry": 0.57, "Vzz_axis": "at 53° to its shortest bond (to F)", "isotope": "137Ba", "quadrupole_coupling_size_MHz": 32.9, "highest_NQR_line_MHz": 17.3}, "Fe": {"Vzz_1e21_V_per_m2": -0.5, "asymmetry": 0.82}, "F1": {"Vzz_1e21_V_per_m2": 4.96, "asymmetry": 0.03}, "F2": {"Vzz_1e21_V_per_m2": 5.54, "asymmetry": 0.5}, "F3": {"Vzz_1e21_V_per_m2": -1.71, "asymmetry": 0.46}, "F4": {"Vzz_1e21_V_per_m2": 4.98, "asymmetry": 0.19}, "F5": {"Vzz_1e21_V_per_m2": 6.12, "asymmetry": 0.45}, "F6": {"Vzz_1e21_V_per_m2": -2.01, "asymmetry": 0.35}}}, "ground_state": {"method": "r²SCAN+U", "program": "dft", "energy_above_hull_meV_per_atom": 3, "magnetic_order": "ferromagnetic", "kind_of_order_is_decided_in_this_method": false}, "notes_on_the_results": {"notes": ["Where the asymmetry is near 1, Vzz's sign and axis say little.", "The remaining notes are on the crystal's structure and ground state.", "The magnetic order is undecided, since the lowest states are too close to rank with confidence.", "The gap depends on the order: in r²SCAN+U and on the same k-points, another state, with opposed spins and no net moment, has a gap that is 0.06 eV wider."]}, "run_times": {"this_property": ["r²SCAN+U single point with electric field gradients (52 atoms, 48 k-points, spin-polarised): 1.7 min on 16 vCPUs (AMD EPYC)."]}}